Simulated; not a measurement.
{"formula": "SrRuF6", "space_group": "P-1", "property": "refractive index and optical absorption", "method": {"name": "r²SCAN by independent particles, moved to HSE06's gap, without excitons, local fields, phonons or spin–orbit coupling", "program": "dft", "known_error": "We have no test on magnets, and in our tests on 54 other crystals with direct gaps over 1.2 eV, it missed the refractive index measured below the gap by 3% on average."}, "notes": ["The onsets share the error of HSE06's gap. In our one test on a magnet of a 4d or 5d metal HSE06's gap was about 2 eV wider than the measured one, and in 44 magnetic insulators of 3d metals it missed by 0.7 eV on average.", "The remaining notes are on the crystal's structure and ground state.", "r²SCAN can choose the wrong magnetic order, or give one to a crystal that really has none."], "caution": "Some of these results are doubtful; see the notes after them.", "structure": {"cell": {"a": 4.637, "b": 4.672, "c": 4.894, "alpha": 97.51, "beta": 97.85, "gamma": 98.33}, "sites": [["Sr", "1a", 0, 0, 0], ["Ru", "1h", 0.5, 0.5, 0.5], ["F", "2i", 0.1634, 0.2628, 0.573], ["F", "2i", 0.2541, 0.5612, 0.1649], ["F", "2i", 0.4369, 0.8401, 0.7456]], "relaxed_in": "r²SCAN", "starting_structure": "a calculated one, made by putting other elements into a structure from the Materials Project or the Crystallography Open Database and relaxing it with the learned potential PET-OMat"}, "values": {"refractive_index_at_long_wavelengths": 1.67, "electronic_permittivity": 2.79, "refractive_index_at_589_nm": 1.7, "refractive_index_at_589_nm_by_polarisation": {"at 38° from b": 1.66, "at 19° from c": 1.7, "at 54° from a": 1.74}, "birefringence_at_long_wavelengths": 0.074, "birefringence_at_589_nm": 0.078, "abbe_number": null, "onset_of_direct_absorption_at_1_per_μm_eV": 2.62, "onset_above_band_gap_eV": 0.05, "onset_of_direct_absorption_at_10_per_μm_eV": 5.93, "direct_absorption_at_589_nm_per_μm": 0, "efficiency_of_an_ideal_solar_cell_0.5_μm_thick_by_direct_absorption_percent": 3.4}, "ground_state": {"method": "r²SCAN", "program": "dft", "energy_above_hull_meV_per_atom": 0, "magnetic_order": "antiferromagnetic", "kind_of_order_is_decided_in_this_method": false}, "notes_on_the_results": {"notes": ["Every transition is moved up by 1.87 eV, which makes the least direct gap 2.61 eV, as in HSE06. The band gap in HSE06 is 2.57 eV, and without phonons nothing is absorbed between the two.", "The transition across r²SCAN's least direct gap is forbidden or nearly so: its Kane energy 2|p|²/m is under 0.01 eV. No transition at that point up to 3.0 eV higher has a mean Kane energy of 1 eV.", "Some polarisation reaches 1 per μm at 2.61 eV, but from 2.80 to 3.43 eV none does, and only at 4.17 eV do they all. The first polarisation lies along c and the last at 33° from b, 63° apart. In between, the strongest absorption falls back to 0.00 per μm, at 2.92 eV.", "Up to 10 eV, the mean ε₂, smoothed, has peaks of 0.16 at 4.2 eV, 1.8 at 6.1 eV, 1.9 at 6.9 eV and 3.6 at 9.4 eV.", "The mean index rises by 0.0547 from 656 to 486 nm, for an Abbe number of 12.8, which doesn't count, since the crystal absorbs at or near those wavelengths.", "Sunlight (AM1.5G) offers 5.4 mA/cm² above the band gap of 2.57 eV, of which a film 500 nm thick on a mirror, with no reflection at its front, absorbs 1.6. With only the radiative loss of a perfect absorber with that gap, a film's efficiency would be 3.4%. That is as uncertain as the absorption near the edge.", "The shift exceeds the gap that it corrects, so the strength of the absorption near the edge is uncertain. Where that absorption is strong, the index is uncertain too, even at long wavelengths. In a magnet one shift for all transitions is crude, and those within an ion's own shell, which colour many such crystals, are missing.", "A weaker band lies below the main absorption, and the onset at 1 per μm may be either's.", "The remaining notes are on the crystal's structure and ground state.", "The crystal's relaxation began in space group R-3 with 8 atoms in the primitive cell, and didn't keep that symmetry.", "The magnetic order is undecided, since the lowest states are too close to rank with confidence.", "Without a U, the gap in r²SCAN of a compound with moments on an open d shell can be several times too narrow.", "The ground state leaves out spin–orbit coupling, which is strong on Ru, and can change or remove the moments, and with them the order and any gap."]}, "run_times": {"this_property": ["HSE06 single point with band energies (16 atoms, 50 k-points, bands at 6 k-points, spin-polarised): 49 s on 16 vCPUs (AMD EPYC).", "r²SCAN single point with independent-particle optics, 2 runs (16 atoms, 216 k-points, spin-polarised): 34 s (1 k-point for the optics, 41 empty bands) and 26 min (66 empty bands) on 16 vCPUs (AMD EPYC).", "Together these used 7.4 vCPU-hours."]}}